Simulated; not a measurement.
{"formula": "LaIrAsO", "space_group": "P4/nmm", "property": "optical response and colour of a metal", "method": {"name": "r²SCAN", "program": "dft", "known_error": "In our tests on 21 metals, its reflectance near 633 nm missed the measured one by 4 percentage points in the median, but by 19 to 28 in copper, TiN and AuAl₂, and in an earlier test by 38 in VN."}, "notes": ["The spectrum is that of independent particles, without local fields or spin–orbit coupling. The free electrons' damping isn't calculated, but taken as 0.1 eV. The transitions between bands are smeared by 0.1 eV, and their lifetimes, which would smooth peaks and dips, are left out.", "A reflectance is a flat surface's at normal incidence, and the colour is that of its mirror reflection in daylight. They and ε are means over polarisations. The film is free-standing and has that mean ε, and the sunlight is AM1.5G. The sphere is far smaller than the wavelength, and a value for a range is a mean over photon energy. The dip is the lowest clear local minimum from 390 to 750 nm, and its place is only rough.", "r²SCAN misplaces the f levels of La, so the transitions from or to them are unreliable.", "The lowest plasmon is taken as the first energy at which ε₁ rises through zero with an ε₂ under 2, or under 5 if that zero is sharp. The strongest peak of energy loss can lie far higher."], "values": {"unscreened_plasma_energy_of_free_electrons_eV": 3.22, "least_unscreened_plasma_energy_over_polarisations_eV": 0.7, "polarisation_of_plasmon_and_onset": "across c", "lowest_plasmon_eV": 4.18, "interband_onset_eV": 0.53, "width_of_clear_window_above_plasmon_eV": 0.0, "reflectance_percent": {"450 nm": 38, "550 nm": 39, "633 nm": 31, "650 nm": 30}, "permittivity_at_633_nm": {"ε1": 9.3, "ε2": 4.8}, "dip_in_reflectance": {"wavelength_nm": 400, "reflectance_percent": 29}, "interband_ε2": {"0.5 eV": 0.46, "0.75 eV": 3.6, "1 eV": 4.8, "1.25 eV": 5.6, "1.5 eV": 6.4, "2 eV": 4.7, "3 eV": 7.3, "5 eV": 6.3}, "colour_CIELAB": {"L*": 67, "a*": -8, "b*": -1, "C*": 8}, "sunlight_absorbed_by_an_opaque_piece_percent": 64, "daylight_through_a_10_nm_film_percent": 42, "width_of_hyperbolic_range_eV": 0.46, "absorption_of_a_small_sphere_in_water_um2_per_um3": {"400 to 700 nm": 11, "700 to 1350 nm": 6.5}, "mean_interband_ε2_from_800_to_2500_nm": 4.5}, "structure": {"origin_choice": 2, "cell": {"a": 4.086, "c": 8.701}, "sites": [["La", "2c", 0.25, 0.25, 0.3598], ["Ir", "2a", 0.75, 0.25, 0], ["As", "2c", 0.25, 0.25, 0.8415], ["O", "2b", 0.75, 0.25, 0.5]], "relaxed_in": "r²SCAN", "starting_structure": "a calculated one from the Alexandria database"}, "ground_state": {"method": "r²SCAN", "program": "dft", "energy_above_hull_meV_per_atom": 0, "magnetic_order": "none"}, "notes_on_the_results": {"notes": ["The free electrons' plasma energy is 3.22 eV (3.9 across c and 0.7 along c). The plasmon is given for light polarised across c, where the crystal conducts best. That polarisation's ε₁ first rises through zero at 0.97 eV, but with an ε₂ of 7.8 that is too damped to count as a plasmon. The lowest zero that is sharp, or has little loss, is the plasmon at 4.18 eV. By axis, the lowest plasmons are: 4.18 eV (a zero at 0.97 eV is too damped) across c and none under 8 eV (a zero at 0.21 eV is too damped) along c.", "Up to 8 eV, the mean ε₂ of the transitions between bands has local peaks of 6.4 at 1.5 eV, 12 at 2.5 eV, 13 at 3.5 eV and 8.2 at 5.5 eV. For light polarised across c, the ε₂ of the transitions between bands first reaches 1 at 0.53 eV. It is over 1 at the plasmon, so no clear window, in which it would stay under 1, opens there.", "Between 0.5 and 5 eV, a small sphere of it in water absorbs with its most prominent peak at 4.12 eV, where its cross-section for each volume is 55 μm² per μm³ and ε is −1.2 + 4.6i for the polarisation that absorbs most. The sphere's plasmon needs ε₁ near −3.5 and a small ε₂.", "From 0.3 eV, the lowest energy that is looked at, to 0.76 eV the crystal is hyperbolic: ε₁ is negative for one polarisation and positive for another, and in both larger in size than ε₂. The loss matters least at 0.46 eV, where ε is −52 + 15i across c and 7.7 + 0.49i along c. Its upper end is set by the negative ε₁, and just beyond it ε is −8.3 + 8.8i across c."]}, "run_times": {"this_property": ["r²SCAN single point with independent-particle optics (8 atoms, 432 k-points, 77 empty bands): 24 min on 4 vCPUs (AMD EPYC)."]}}